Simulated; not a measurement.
{"material": "amorphous Al₀.₉Ba₀.₁O₁.₄₅ on monolayer MoSe₂", "family": "amorphous insulators on monolayer channels", "design": {"channel": "MoSe2", "host": "Al", "guest": "Ba", "share": 0.1, "nitrogen": 0}, "what": "one periodic stack of amorphous Al₀.₉Ba₀.₁O₁.₄₅ and monolayer MoSe₂, with two interfaces", "formula": "Al52Ba6Mo12H8O88Se24", "method": "A stack is periodic, with one perfect trigonal prismatic sheet of 12 formula units between the two faces of a film of the insulator. The film was melted and quenched alone by the learned potential PET-MAD, with every mass set to 25 u, and four hydrogens on each face, which extra anions balance (two H₂O in an oxide). Restraints kept it within 21 Å, the anions apart, and each hydrogen on an anion near its face. That potential, with D3's dispersion, laid the sheet on the film and set the stack's height. Then r²SCAN+rVV10 relaxed its atoms for up to about eight steps at Γ, and r²SCAN at one other k-point lined up the sheet and the film's middle by the potentials at their atoms. The insulator's edges are medians over 6 cells of the glass alone, which PET-MAD quenched and r²SCAN relaxed. They are from PBE0 with 1/ε∞ of exact exchange, in one snapshot of PET-MAD's zero-point and 300 K vibrations. The sheet is cut from the 2H crystal, as r²SCAN+rVV10 relaxes that. Its edges are the free sheet's in HSE06, each moved as spin–orbit coupling moves r²SCAN's. The code is our DFT code, but for the crystal, the spin–orbit shifts and the glass's ε∞, which are VASP's.", "check_against_measurements": {"summary": "This method failed its check, against 20 barriers for holes by photoemission on MoS₂ and WS₂ of one or more layers. A change of insulator was 1.31 eV off (root mean square), where 0.5 was allowed and predicting no change gives 1.28. The values were 1.0 eV off, and the worst, one each of TiO₂ and ZnO, 2.5 eV. Three changes of channel on silica were 0.95 eV off, against 0.57. Six conduction edges by internal photoemission were from 0.4 eV too low to 1.4 eV too high. These figures are from before hydrogen was tethered to the anions in the melt. The channel's gap, which the barrier for electrons subtracts, is unchecked, as are the density, the permittivity and the bonds.", "properties": {}}, "caveats": ["The barriers rest on the dipoles of the film's faces, which the potential and the assumed amount of hydrogen set, and the standard errors leave that out. The potential feels no long-range field, and nothing keeps a film unpolarised. So a stack's barriers are for the film's middle, between faces whose own can differ by 2 eV. An insulator that is grown on a sheet may meet it quite differently, and its screening of the sheet's gap isn't included.", "A stack has a gap if r²SCAN gives it over 0.3 eV at its one k-point. The others are averaged in, and the mean is unsound if they are the majority.", "By our own rule, a cell is partly crystallised if its cations' strongest Bragg peak is over half a perfect crystal's. Glassy ones have 0.15 to 0.4 of it, and some lie between.", "The hybrid's gaps of these glasses can miss those of real films by about 2 eV either way. Silica's is 9.9 eV against a measured 8.9 (Afanas'ev and Stesmans, 2000).", "The quick quench leaves defects in some films, such as molecules of water, or silicon with under four anions."], "this_stack": {"electron_barrier_ev": 1.772, "hole_barrier_ev": 3.61, "r2scan_gap_at_one_k_point_ev": 1.979}, "mean_of_all_stacks": {"electron_barrier_ev": 2.26, "hole_barrier_ev": 3.121, "percent_with_a_gap": 100.0}, "partly_crystallised": false, "strongest_bragg_peak_of_the_cations": 0.142, "closest_pair_across_without_hydrogen": {"atoms": "Se–O", "angstrom": 2.79}, "hydrogens_on_no_anion": 0, "oxygens_with_two_or_more_hydrogens": 0, "quench_ps": 14.1, "structure_from_learned_potential": {"lattice_angstrom": [[11.46, 0.0, 0.0], [-5.73, 9.924, 0.0], [0.0, 0.0, 26.926]], "sites_fractional": [["Mo", 0.1674, 0.6806, 0.0651], ["Se", 0.8337, 0.3473, 0.0038], ["Se", 0.8316, 0.3478, 0.1267], ["Mo", 0.3338, 0.0131, 0.0647], ["Se", 0.0008, 0.6816, 0.0036], ["Se", 0.9995, 0.6799, 0.1265], ["Mo", 0.1663, 0.1808, 0.0664], ["Se", 0.8334, 0.8488, 0.004], ["Se", 0.8316, 0.8461, 0.1272], ["Mo", 0.3328, 0.5134, 0.0653], ["Se", 0.9988, 0.1824, 0.0061], ["Se", 0.9988, 0.1808, 0.1276], ["Mo", 0.4999, 0.8467, 0.0648], ["Se", 0.1666, 0.5139, 0.0038], ["Se", 0.1673, 0.5149, 0.1273], ["Mo", 0.4991, 0.3461, 0.065], ["Se", 0.166, 0.0139, 0.0053], ["Se", 0.1666, 0.0128, 0.1268], ["Mo", 0.666, 0.681, 0.0647], ["Se", 0.3314, 0.3454, 0.0037], ["Se", 0.3341, 0.3474, 0.1275], ["Mo", 0.8314, 0.013, 0.0661], ["Se", 0.4985, 0.6793, 0.0034], ["Se", 0.5, 0.6806, 0.1262], ["Mo", 0.6661, 0.1801, 0.0651], ["Se", 0.3336, 0.8474, 0.0031], ["Se", 0.3337, 0.8475, 0.1264], ["Mo", 0.8331, 0.5141, 0.0649], ["Se", 0.5001, 0.1798, 0.0032], ["Se", 0.4986, 0.1791, 0.1257], ["Mo", 0.9984, 0.8465, 0.0657], ["Se", 0.6657, 0.5132, 0.0034], ["Se", 0.6662, 0.5142, 0.1255], ["Mo", 0.9999, 0.3492, 0.0661], ["Se", 0.6667, 0.0135, 0.0035], ["Se", 0.6647, 0.0136, 0.1269], ["O", 0.9588, 0.3243, 0.8183], ["O", 0.0346, 0.5823, 0.5403], ["Al", 0.6186, 0.4897, 0.5044], ["O", 0.9217, 0.979, 0.6973], ["Al", 0.0093, 0.0351, 0.3251], ["Al", 0.6958, 0.084, 0.7239], ["Al", 0.0823, 0.4505, 0.679], ["Al", 0.3629, 0.2599, 0.5895], ["O", 0.8033, 0.0329, 0.8582], ["Al", 0.5774, 0.3963, 0.2616], ["O", 0.9729, 0.0731, 0.6133], ["Ba", 0.227, 0.3427, 0.2801], ["Al", 0.5765, 0.7857, 0.7578], ["Al", 0.6072, 0.92, 0.6452], ["Al", 0.1546, 0.9275, 0.5882], ["O", 0.4954, 0.9372, 0.6036], ["Ba", 0.6262, 0.7289, 0.3402], ["Al", 0.2004, 0.0864, 0.8833], ["O", 0.3563, 0.6698, 0.4258], ["Al", 0.1113, 0.8075, 0.8013], ["O", 0.974, 0.1389, 0.2878], ["Al", 0.7198, 0.4628, 0.4008], ["O", 0.2593, 0.3433, 0.7496], ["Al", 0.4716, 0.7947, 0.5683], ["O", 0.5368, 0.3737, 0.3896], ["O", 0.6267, 0.3355, 0.2122], ["O", 0.877, 0.1603, 0.7348], ["O", 0.0322, 0.625, 0.8028], ["Al", 0.2156, 0.9591, 0.7037], ["O", 0.6315, 0.1919, 0.7174], ["O", 0.309, 0.8757, 0.3353], ["O", 0.2339, 0.2921, 0.5721], ["Ba", 0.7391, 0.6042, 0.8036], ["O", 0.3313, 0.0822, 0.378], ["O", 0.4913, 0.6123, 0.7433], ["O", 0.155, 0.0403, 0.3034], ["O", 0.0512, 0.2932, 0.6566], ["Al", 0.4057, 0.0247, 0.8619], ["Al", 0.1556, 0.6397, 0.7493], ["O", 0.922, 0.3806, 0.4737], ["O", 0.0313, 0.8764, 0.5445], ["Al", 0.3172, 0.5254, 0.7509], ["O", 0.1055, 0.9316, 0.6508], ["Al", 0.814, 0.115, 0.2956], ["O", 0.3281, 0.6736, 0.8957], ["O", 0.5224, 0.8168, 0.8148], ["Al", 0.074, 0.239, 0.5953], ["O", 0.6748, 0.4176, 0.6511], ["O", 0.9799, 0.823, 0.7709], ["O", 0.6882, 0.0868, 0.7918], ["O", 0.5807, 0.8986, 0.7112], ["Al", 0.4296, 0.43, 0.4147], ["Al", 0.1181, 0.7422, 0.431], ["O", 0.2438, 0.5964, 0.3133], ["O", 0.3043, 0.0841, 0.5762], ["O", 0.377, 0.4948, 0.3657], ["O", 0.7054, 0.4324, 0.4659], ["O", 0.5274, 0.3798, 0.558], ["Al", 0.345, 0.2673, 0.7166], ["Al", 0.1702, 0.6683, 0.5831], ["O", 0.7007, 0.4129, 0.3076], ["O", 0.775, 0.1399, 0.3607], ["O", 0.7861, 0.6214, 0.3741], ["O", 0.7939, 0.3863, 0.5575], ["O", 0.5176, 0.9733, 0.4148], ["Ba", 0.6016, 0.5925, 0.6546], ["O", 0.6815, 0.9475, 0.2829], ["O", 0.7802, 0.6055, 0.5311], ["Al", 0.6525, 0.3531, 0.5915], ["O", 0.5123, 0.969, 0.8843], ["O", 0.2763, 0.3001, 0.4358], ["O", 0.9857, 0.064, 0.7993], ["Ba", 0.2659, 0.4744, 0.5029], ["O", 0.5601, 0.1678, 0.3415], ["O", 0.2773, 0.8601, 0.8312], ["O", 0.7556, 0.3951, 0.7921], ["O", 0.4254, 0.2966, 0.2928], ["Al", 0.1663, 0.1832, 0.7853], ["O", 0.5471, 0.1898, 0.6129], ["O", 0.8142, 0.7958, 0.8754], ["O", 0.0629, 0.525, 0.625], ["O", 0.2401, 0.2095, 0.8409], ["O", 0.9645, 0.6072, 0.4494], ["Al", 0.7, 0.0387, 0.4117], ["Al", 0.9163, 0.9704, 0.8619], ["O", 0.5077, 0.3124, 0.7362], ["Al", 0.2639, 0.5589, 0.377], ["O", 0.1078, 0.4079, 0.4001], ["O", 0.0419, 0.2132, 0.4764], ["Al", 0.8534, 0.7755, 0.5512], ["Al", 0.9558, 0.4304, 0.5757], ["O", 0.241, 0.5667, 0.7019], ["Al", 0.4058, 0.0223, 0.6135], ["O", 0.8848, 0.8659, 0.3309], ["Al", 0.9502, 0.9238, 0.6411], ["Al", 0.927, 0.4418, 0.7905], ["O", 0.2145, 0.1014, 0.7374], ["O", 0.0523, 0.1155, 0.383], ["O", 0.7842, 0.8546, 0.5194], ["Al", 0.4505, 0.2371, 0.3481], ["O", 0.9777, 0.2931, 0.5592], ["O", 0.266, 0.8408, 0.4632], ["Al", 0.6943, 0.9007, 0.4845], ["O", 0.0411, 0.0658, 0.9084], ["Al", 0.44, 0.0126, 0.3681], ["O", 0.5101, 0.5199, 0.4695], ["O", 0.2368, 0.8379, 0.5979], ["Al", 0.1917, 0.9424, 0.3405], ["O", 0.0778, 0.9113, 0.8566], ["O", 0.2711, 0.6222, 0.7913], ["Al", 0.1785, 0.7017, 0.3256], ["Al", 0.5999, 0.2497, 0.7761], ["O", 0.4859, 0.1539, 0.8198], ["O", 0.7581, 0.0855, 0.476], ["O", 0.7921, 0.2452, 0.2748], ["O", 0.5779, 0.5495, 0.2538], ["Al", 0.5515, 0.2534, 0.677], ["Al", 0.9079, 0.9179, 0.7564], ["Al", 0.3512, 0.7517, 0.8389], ["Al", 0.9829, 0.4674, 0.4152], ["Al", 0.9345, 0.7559, 0.3528], ["Ba", 0.154, 0.0445, 0.4666], ["O", 0.7491, 0.0772, 0.6558], ["Al", 0.7396, 0.2744, 0.3314], ["O", 0.5203, 0.8393, 0.505], ["Al", 0.4099, 0.8249, 0.4532], ["O", 0.3104, 0.6565, 0.567], ["O", 0.0574, 0.749, 0.3123], ["Al", 0.9086, 0.2306, 0.4958], ["O", 0.8327, 0.7728, 0.6165], ["O", 0.3881, 0.2979, 0.6536], ["O", 0.8281, 0.3973, 0.3803], ["O", 0.7391, 0.8173, 0.7678], ["O", 0.318, 0.0571, 0.9077], ["Al", 0.8703, 0.1577, 0.8025], ["Al", 0.1109, 0.2585, 0.4169], ["Al", 0.8683, 0.5107, 0.5015], ["O", 0.3743, 0.0477, 0.676], ["O", 0.58, 0.7787, 0.6108], ["O", 0.6861, 0.8811, 0.4197], ["O", 0.1243, 0.6288, 0.3864], ["Al", 0.6298, 0.9772, 0.8436], ["O", 0.0795, 0.8527, 0.3958], ["O", 0.1873, 0.8103, 0.7371], ["O", 0.0048, 0.4815, 0.7294], ["Al", 0.9157, 0.125, 0.6742], ["H", 0.6197, 0.9448, 0.2582], ["H", 0.6214, 0.6022, 0.2248], ["H", 0.7819, 0.4997, 0.3075], ["H", 0.6818, 0.2983, 0.2234], ["H", 0.3732, 0.7402, 0.9211], ["H", 0.0625, 0.857, 0.8861], ["H", 0.035, 0.1349, 0.927], ["H", 0.7433, 0.7804, 0.8983]]}, "structure_after_r2scan": {"lattice_angstrom": [[11.46, 0.0, 0.0], [-5.73, 9.924, 0.0], [0.0, 0.0, 26.926]], "sites_fractional": [["Mo", 0.1442, 0.6731, 0.0708], ["Se", 0.8104, 0.3394, 0.0091], ["Se", 0.8111, 0.3405, 0.1325], ["Mo", 0.3102, 0.0057, 0.0702], ["Se", 0.9775, 0.6735, 0.0092], ["Se", 0.977, 0.6724, 0.1327], ["Mo", 0.1431, 0.1721, 0.0715], ["Se", 0.8103, 0.8411, 0.0097], ["Se", 0.8094, 0.8386, 0.1332], ["Mo", 0.31, 0.5061, 0.071], ["Se", 0.9759, 0.1737, 0.0107], ["Se", 0.9768, 0.1737, 0.1333], ["Mo", 0.4769, 0.8397, 0.071], ["Se", 0.144, 0.5065, 0.0091], ["Se", 0.1442, 0.5071, 0.133], ["Mo", 0.4767, 0.3382, 0.0709], ["Se", 0.1431, 0.0054, 0.0098], ["Se", 0.1441, 0.0054, 0.1329], ["Mo", 0.6433, 0.6733, 0.0706], ["Se", 0.3093, 0.3383, 0.0094], ["Se", 0.3105, 0.3393, 0.1331], ["Mo", 0.8094, 0.0062, 0.0719], ["Se", 0.4764, 0.6728, 0.0091], ["Se", 0.477, 0.673, 0.1326], ["Mo", 0.6435, 0.1732, 0.0713], ["Se", 0.3106, 0.8395, 0.0086], ["Se", 0.3103, 0.84, 0.1325], ["Mo", 0.8106, 0.5062, 0.0707], ["Se", 0.4779, 0.1726, 0.0088], ["Se", 0.4746, 0.1704, 0.1322], ["Mo", 0.9765, 0.8393, 0.0713], ["Se", 0.6433, 0.5057, 0.009], ["Se", 0.644, 0.5067, 0.1316], ["Mo", 0.9776, 0.341, 0.0712], ["Se", 0.6439, 0.0066, 0.0095], ["Se", 0.6425, 0.0063, 0.1333], ["O", 0.9592, 0.3286, 0.8167], ["O", 0.0396, 0.5831, 0.5384], ["Al", 0.6248, 0.4926, 0.5033], ["O", 0.9253, 0.9771, 0.6974], ["Al", 0.013, 0.0335, 0.3221], ["Al", 0.701, 0.0844, 0.7234], ["Al", 0.084, 0.4514, 0.6777], ["Al", 0.3665, 0.2617, 0.5868], ["O", 0.8117, 0.0388, 0.8579], ["Al", 0.5843, 0.397, 0.2598], ["O", 0.9783, 0.0735, 0.6133], ["Ba", 0.2306, 0.337, 0.2787], ["Al", 0.5817, 0.7875, 0.7587], ["Al", 0.6108, 0.9165, 0.6449], ["Al", 0.1602, 0.9301, 0.5862], ["O", 0.5001, 0.9347, 0.6029], ["Ba", 0.6298, 0.729, 0.3367], ["Al", 0.2129, 0.1045, 0.883], ["O", 0.358, 0.6678, 0.4245], ["Al", 0.1178, 0.8103, 0.8001], ["O", 0.976, 0.1354, 0.2849], ["Al", 0.726, 0.4614, 0.4006], ["O", 0.2641, 0.3475, 0.7471], ["Al", 0.4772, 0.7929, 0.5671], ["O", 0.5436, 0.3735, 0.3884], ["O", 0.6285, 0.3266, 0.2121], ["O", 0.8828, 0.1612, 0.734], ["O", 0.0365, 0.6278, 0.8016], ["Al", 0.2243, 0.9642, 0.7022], ["O", 0.6389, 0.1943, 0.7167], ["O", 0.3156, 0.8757, 0.3326], ["O", 0.2353, 0.2904, 0.5691], ["Ba", 0.7515, 0.6163, 0.8127], ["O", 0.337, 0.0821, 0.375], ["O", 0.4955, 0.6154, 0.7428], ["O", 0.1598, 0.041, 0.3005], ["O", 0.0537, 0.2939, 0.6552], ["Al", 0.4099, 0.0285, 0.8615], ["Al", 0.1584, 0.6412, 0.7479], ["O", 0.9291, 0.3817, 0.4719], ["O", 0.0362, 0.8803, 0.5428], ["Al", 0.3216, 0.5297, 0.7496], ["O", 0.1133, 0.9347, 0.6495], ["Al", 0.8168, 0.1135, 0.2927], ["O", 0.3256, 0.6708, 0.8942], ["O", 0.5265, 0.8189, 0.8154], ["Al", 0.0769, 0.2385, 0.5939], ["O", 0.6782, 0.4139, 0.6491], ["O", 0.984, 0.8262, 0.7736], ["O", 0.6938, 0.0855, 0.791], ["O", 0.5861, 0.8984, 0.7112], ["Al", 0.4358, 0.4306, 0.4129], ["Al", 0.122, 0.7421, 0.4278], ["O", 0.2516, 0.5973, 0.3111], ["O", 0.3107, 0.0859, 0.5744], ["O", 0.3843, 0.4961, 0.3639], ["O", 0.7111, 0.4336, 0.4652], ["O", 0.5322, 0.379, 0.5557], ["Al", 0.349, 0.2715, 0.7133], ["Al", 0.1749, 0.6696, 0.5813], ["O", 0.7081, 0.4133, 0.3045], ["O", 0.779, 0.137, 0.3578], ["O", 0.7928, 0.615, 0.3689], ["O", 0.7996, 0.3884, 0.5556], ["O", 0.5218, 0.9705, 0.4122], ["Ba", 0.6168, 0.5941, 0.6579], ["O", 0.6821, 0.9465, 0.2804], ["O", 0.787, 0.609, 0.5293], ["Al", 0.6568, 0.3515, 0.5894], ["O", 0.5173, 0.9738, 0.8837], ["O", 0.2814, 0.3008, 0.4334], ["O", 0.9945, 0.0705, 0.7989], ["Ba", 0.2677, 0.4746, 0.5003], ["O", 0.5662, 0.1676, 0.3392], ["O", 0.2788, 0.8624, 0.8319], ["O", 0.756, 0.4011, 0.791], ["O", 0.4313, 0.2984, 0.2911], ["Al", 0.174, 0.1888, 0.7834], ["O", 0.554, 0.1879, 0.6103], ["O", 0.8291, 0.8114, 0.8816], ["O", 0.0679, 0.5258, 0.6231], ["O", 0.253, 0.2222, 0.8382], ["O", 0.969, 0.6071, 0.447], ["Al", 0.7047, 0.0371, 0.4092], ["Al", 0.9311, 0.9832, 0.8641], ["O", 0.5096, 0.3113, 0.7328], ["Al", 0.2698, 0.5589, 0.3745], ["O", 0.1135, 0.4083, 0.3979], ["O", 0.0454, 0.212, 0.4736], ["Al", 0.8585, 0.7782, 0.5504], ["Al", 0.9611, 0.4306, 0.5737], ["O", 0.2423, 0.5688, 0.7009], ["Al", 0.4119, 0.022, 0.6112], ["O", 0.8892, 0.864, 0.3282], ["Al", 0.9565, 0.9246, 0.641], ["Al", 0.9273, 0.4453, 0.7887], ["O", 0.2203, 0.1056, 0.7353], ["O", 0.0593, 0.117, 0.3794], ["O", 0.7842, 0.8547, 0.5201], ["Al", 0.4582, 0.2383, 0.3458], ["O", 0.9811, 0.2919, 0.5572], ["O", 0.2696, 0.8404, 0.4603], ["Al", 0.6981, 0.9004, 0.4828], ["O", 0.0573, 0.0926, 0.9086], ["Al", 0.446, 0.0124, 0.3653], ["O", 0.5158, 0.5206, 0.4677], ["O", 0.2421, 0.8398, 0.596], ["Al", 0.1974, 0.9419, 0.3367], ["O", 0.0838, 0.9304, 0.8579], ["O", 0.2755, 0.6267, 0.79], ["Al", 0.1851, 0.7018, 0.3222], ["Al", 0.6017, 0.2542, 0.774], ["O", 0.4868, 0.1492, 0.816], ["O", 0.7619, 0.0853, 0.4737], ["O", 0.7976, 0.2456, 0.2722], ["O", 0.5893, 0.5529, 0.2533], ["Al", 0.5552, 0.2486, 0.6749], ["Al", 0.9131, 0.9214, 0.7575], ["Al", 0.3547, 0.7545, 0.8386], ["Al", 0.9881, 0.4668, 0.413], ["Al", 0.9408, 0.7543, 0.3486], ["Ba", 0.1639, 0.0453, 0.4632], ["O", 0.7529, 0.0745, 0.6552], ["Al", 0.7454, 0.2768, 0.3284], ["O", 0.5237, 0.8392, 0.5033], ["Al", 0.4136, 0.8242, 0.4513], ["O", 0.3143, 0.6569, 0.5648], ["O", 0.0668, 0.7529, 0.3085], ["Al", 0.9129, 0.2301, 0.4935], ["O", 0.8408, 0.7736, 0.616], ["O", 0.3904, 0.3002, 0.6505], ["O", 0.8307, 0.3933, 0.3794], ["O", 0.7445, 0.8191, 0.7699], ["O", 0.3275, 0.0697, 0.9068], ["Al", 0.8753, 0.161, 0.8019], ["Al", 0.1153, 0.2578, 0.4143], ["Al", 0.8751, 0.5133, 0.5001], ["O", 0.3828, 0.0515, 0.6741], ["O", 0.5817, 0.7735, 0.6108], ["O", 0.6928, 0.8803, 0.4181], ["O", 0.1272, 0.628, 0.3831], ["Al", 0.6362, 0.9804, 0.8439], ["O", 0.0838, 0.8521, 0.3924], ["O", 0.1918, 0.8141, 0.7359], ["O", 0.0059, 0.4844, 0.7276], ["Al", 0.9201, 0.1246, 0.6736], ["H", 0.6313, 0.9381, 0.2508], ["H", 0.6343, 0.6062, 0.2245], ["H", 0.763, 0.5042, 0.3177], ["H", 0.6894, 0.2967, 0.2244], ["H", 0.3664, 0.7307, 0.9218], ["H", 0.0727, 0.8756, 0.887], ["H", 0.0507, 0.1646, 0.9245], ["H", 0.7608, 0.7983, 0.9055]]}, "definitions": "The barrier for holes is the channel's valence edge less the insulator's, and that for electrons is the insulator's conduction edge less the channel's. By our own rule, the glass's valence edge passes over one filled level for every 20 anions, which in oxides usually puts it 0.2 to 0.7 eV under the highest, and with nitrogen can put it further. Its conduction edge passes over up to as many empty levels that are spread over fewer than ten atoms.", "run_times": ["r²SCAN and HSE06 on the channel in our DFT code, 2 runs (3 to 12 atoms): 10 to 58 s each on 16 vCPUs (AMD EPYC).", "melt, quench and vibrations of the glass with PET-MAD, 6 runs (120 atoms): 1,122 to 2,583 s each on 4 vCPUs (AMD EPYC, Intel Xeon).", "r²SCAN relaxation of the glass in our DFT code, 6 runs (120 atoms): 113 to 193 s each on 16 vCPUs (AMD EPYC, Intel Xeon).", "levels of the glass in our DFT code, once with HSE06 and twice with dielectric-dependent PBE0, 6 runs (120 atoms): 149 to 321 s each on 16 vCPUs (AMD EPYC, Intel Xeon).", "melt and quench of the film with PET-MAD, 16 runs (154 atoms): 941 to 3,355 s each on 4 vCPUs (AMD EPYC, Intel Xeon).", "relaxation of the sheet on the film with PET-MAD and D3, 16 runs (190 atoms): 416 to 954 s each on 4 vCPUs (AMD EPYC, Intel Xeon).", "r²SCAN+rVV10 relaxation of the stack in our DFT code, 16 runs (190 atoms): 68 to 245 s each on 16 vCPUs (AMD EPYC, Intel Xeon)."]}